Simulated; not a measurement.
{"formula": "Sr2PbSnO6", "space_group": "P2_1/c", "property": "band gap", "method": {"name": "HSE06, without phonons or spin–orbit coupling, but for the values that name the coupling", "program": "dft", "known_error": "In our tests on 31 oxides and halides of Zn, Cd, Ga, In, Ge, Sn or Sb, HSE06's gap was nearly always narrower than the measured one, by 0.55 eV on average."}, "notes": ["The change that spin–orbit coupling makes to the gap is from HSE06 made self-consistent with it."], "values": {"band_gap_eV": 2.3, "gap_type": "direct", "valence_top_at": "Γ", "conduction_bottom_at": "Γ", "least_direct_gap_eV": 2.3, "band_gap_with_spin_orbit_eV": 2.3, "least_direct_gap_with_spin_orbit_eV": 2.3}, "structure": {"cell": {"a": 5.8, "b": 5.871, "c": 10.058, "beta": 125.13}, "sites": [["Sr", "4e", 0.2596, 0.0406, 0.7502], ["Pb", "2a", 0, 0, 0], ["Sn", "2d", 0.5, 0, 0.5], ["O", "4e", 0.173, 0.0255, 0.2566], ["O", "4e", 0.2576, 0.7031, 0.0433], ["O", "4e", 0.3443, 0.2155, 0.0451]], "relaxed_in": "r²SCAN", "starting_structure": "a calculated one from the Alexandria database"}, "ground_state": {"method": "r²SCAN", "program": "dft", "energy_above_hull_meV_per_atom": 8, "band_gap_eV": 1.59, "band_gap_with_spin_orbit_eV": 1.6, "magnetic_order": "none"}, "run_times": {"this_property": ["HSE06 single point with band energies, 2 runs (20 atoms): 15 s (18 k-points, bands at 1 k-point) and 33 s (36 k-points, bands at 6 k-points) on 16 vCPUs (Intel Xeon).", "HSE06+SOC single point with band energies (20 atoms, 18 k-points, bands at 1 k-point): 84 s on 32 vCPUs (Intel Xeon).", "Together these used 58 vCPU-minutes."]}}